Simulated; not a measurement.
{"formula": "Sr6CaHf(BO3)6", "space_group": "R-3", "property": "infrared spectrum", "method": {"name": "r²SCAN, from the harmonic vibrations at Γ and the Born charges", "program": "dft", "known_error": "In our tests of r²SCAN on 200 measured infrared and Raman lines of 41 crystals, half of the frequencies were within 1.6% and nine in ten within 7%, soft ones worst, but no intensity was compared with a measurement."}, "notes": ["By symmetry, the optical modes are 15Ag + 15Eg, seen in Raman spectra alone; and 16Au + 16Eu, seen in infrared spectra alone.", "Only a few kinds of bond are examined in naming a mode's motion, so it may also stretch others.", "The lines are at their harmonic, transverse frequencies. Stability away from Γ wasn't calculated. Intensities are areas, averaged over directions and for a mole of the formula as it's written. A relative one has the largest as 100, and is null where symmetry forbids the line. Brackets give the direction of the field that is absorbed. Only the main shares of the kinetic energy are given.", "The values leave out spin–orbit coupling.", "The remaining notes are on the crystal's structure and ground state.", "The gap in r²SCAN is typically 20 to 30% too narrow, by our tests."], "caution": "Some of these results are doubtful; see the notes after them.", "values": {"infrared_active_lines": 32, "strongest_line_cm-1": 1162, "its_intensity_km_per_mol": 7012, "total_intensity_km_per_mol": 24871, "highest_polar_longitudinal_frequency_cm-1": 1379, "lines": [{"frequency_cm-1": 83, "symmetry": "Au (∥ c)", "relative_intensity": 0, "raman_active": false, "kinetic_energy": "Sr 80%, O 18%"}, {"frequency_cm-1": 84, "symmetry": "Ag", "relative_intensity": null, "raman_active": true, "kinetic_energy": "Sr 73%, O 26%"}, {"frequency_cm-1": 86, "symmetry": "Eu (⊥ c)", "relative_intensity": 2, "raman_active": false, "kinetic_energy": "Sr 79%"}, {"frequency_cm-1": 97, "symmetry": "Eg", "relative_intensity": null, "raman_active": true, "kinetic_energy": "Sr 93%"}, {"frequency_cm-1": 98, "symmetry": "Ag", "relative_intensity": null, "raman_active": true, "kinetic_energy": "Sr 81%, O 18%"}, {"frequency_cm-1": 108, "symmetry": "Au (∥ c)", "relative_intensity": 5, "raman_active": false, "kinetic_energy": "O 41%, Sr 38%"}, {"frequency_cm-1": 115, "symmetry": "Eu (⊥ c)", "relative_intensity": 5, "raman_active": false, "kinetic_energy": "Sr 65%, O 20%"}, {"frequency_cm-1": 129, "symmetry": "Eg", "relative_intensity": null, "raman_active": true, "kinetic_energy": "Sr 87%"}, {"frequency_cm-1": 133, "symmetry": "Au (∥ c)", "relative_intensity": 0, "raman_active": false, "kinetic_energy": "Sr 50%, Hf 35%"}, {"frequency_cm-1": 134, "symmetry": "Eu (⊥ c)", "relative_intensity": 0, "raman_active": false, "kinetic_energy": "O 33%, Hf 30%, Sr 28%"}, {"frequency_cm-1": 137, "symmetry": "Ag", "relative_intensity": null, "raman_active": true, "kinetic_energy": "O 65%, Sr 27%", "motion": "shifts BO₃ groups"}, {"frequency_cm-1": 147, "symmetry": "Ag", "relative_intensity": null, "raman_active": true, "kinetic_energy": "Sr 88%"}, {"frequency_cm-1": 158, "symmetry": "Eg", "relative_intensity": null, "raman_active": true, "kinetic_energy": "Sr 64%, O 32%"}, {"frequency_cm-1": 170, "symmetry": "Eu (⊥ c)", "relative_intensity": 8, "raman_active": false, "kinetic_energy": "O 60%, Sr 25%"}, {"frequency_cm-1": 174, "symmetry": "Au (∥ c)", "relative_intensity": 0, "raman_active": false, "kinetic_energy": "O 47%, Ca 27%, Sr 16%"}, {"frequency_cm-1": 176, "symmetry": "Eg", "relative_intensity": null, "raman_active": true, "kinetic_energy": "O 62%, Sr 27%", "motion": "shifts BO₃ groups"}, {"frequency_cm-1": 178, "symmetry": "Ag", "relative_intensity": null, "raman_active": true, "kinetic_energy": "O 79%, Sr 17%"}, {"frequency_cm-1": 184, "symmetry": "Eu (⊥ c)", "relative_intensity": 16, "raman_active": false, "kinetic_energy": "O 58%, Ca 21%"}, {"frequency_cm-1": 196, "symmetry": "Au (∥ c)", "relative_intensity": 0, "raman_active": false, "kinetic_energy": "Sr 48%, O 30%, Hf 19%"}, {"frequency_cm-1": 197, "symmetry": "Eg", "relative_intensity": null, "raman_active": true, "kinetic_energy": "O 83%", "motion": "turns BO₃ groups"}, {"frequency_cm-1": 203, "symmetry": "Au (∥ c)", "relative_intensity": 4, "raman_active": false, "kinetic_energy": "O 84%"}, {"frequency_cm-1": 212, "symmetry": "Eu (⊥ c)", "relative_intensity": 5, "raman_active": false, "kinetic_energy": "O 65%, Ca 16%"}, {"frequency_cm-1": 232, "symmetry": "Eu (⊥ c)", "relative_intensity": 7, "raman_active": false, "kinetic_energy": "O 67%, Sr 21%", "motion": "turns BO₃ groups"}, {"frequency_cm-1": 233, "symmetry": "Ag", "relative_intensity": null, "raman_active": true, "kinetic_energy": "O 85%"}, {"frequency_cm-1": 235, "symmetry": "Eg", "relative_intensity": null, "raman_active": true, "kinetic_energy": "O 86%", "motion": "turns BO₃ groups"}, {"frequency_cm-1": 247, "symmetry": "Au (∥ c)", "relative_intensity": 2, "raman_active": false, "kinetic_energy": "O 86%", "motion": "turns BO₃ groups"}, {"frequency_cm-1": 261, "symmetry": "Ag", "relative_intensity": null, "raman_active": true, "kinetic_energy": "O 80%", "motion": "shifts BO₃ groups"}, {"frequency_cm-1": 265, "symmetry": "Au (∥ c)", "relative_intensity": 11, "raman_active": false, "kinetic_energy": "O 47%, Ca 44%"}, {"frequency_cm-1": 268, "symmetry": "Eu (⊥ c)", "relative_intensity": 5, "raman_active": false, "kinetic_energy": "O 55%, Ca 22%"}, {"frequency_cm-1": 269, "symmetry": "Eg", "relative_intensity": null, "raman_active": true, "kinetic_energy": "O 87%", "motion": "shifts BO₃ groups"}, {"frequency_cm-1": 294, "symmetry": "Eg", "relative_intensity": null, "raman_active": true, "kinetic_energy": "O 88%", "motion": "turns BO₃ groups"}, {"frequency_cm-1": 305, "symmetry": "Eu (⊥ c)", "relative_intensity": 2, "raman_active": false, "kinetic_energy": "O 77%", "motion": "turns BO₃ groups"}, {"frequency_cm-1": 324, "symmetry": "Au (∥ c)", "relative_intensity": 1, "raman_active": false, "kinetic_energy": "O 72%"}, {"frequency_cm-1": 336, "symmetry": "Eg", "relative_intensity": null, "raman_active": true, "kinetic_energy": "O 90%", "motion": "shifts BO₃ groups"}, {"frequency_cm-1": 340, "symmetry": "Au (∥ c)", "relative_intensity": 12, "raman_active": false, "kinetic_energy": "O 88%", "motion": "turns BO₃ groups"}, {"frequency_cm-1": 342, "symmetry": "Eu (⊥ c)", "relative_intensity": 14, "raman_active": false, "kinetic_energy": "O 80%"}, {"frequency_cm-1": 356, "symmetry": "Ag", "relative_intensity": null, "raman_active": true, "kinetic_energy": "O 91%", "motion": "turns BO₃ groups"}, {"frequency_cm-1": 375, "symmetry": "Ag", "relative_intensity": null, "raman_active": true, "kinetic_energy": "O 89%"}, {"frequency_cm-1": 575, "symmetry": "Au (∥ c)", "relative_intensity": 0, "raman_active": false, "kinetic_energy": "O 91%", "motion": "bends BO₃ groups"}, {"frequency_cm-1": 576, "symmetry": "Eg", "relative_intensity": null, "raman_active": true, "kinetic_energy": "O 91%", "motion": "bends BO₃ groups"}, {"frequency_cm-1": 576, "symmetry": "Eu (⊥ c)", "relative_intensity": 3, "raman_active": false, "kinetic_energy": "O 91%", "motion": "bends BO₃ groups"}, {"frequency_cm-1": 580, "symmetry": "Ag", "relative_intensity": null, "raman_active": true, "kinetic_energy": "O 93%", "motion": "bends BO₃ groups"}, {"frequency_cm-1": 615, "symmetry": "Au (∥ c)", "relative_intensity": 0, "raman_active": false, "kinetic_energy": "O 89%", "motion": "bends BO₃ groups"}, {"frequency_cm-1": 628, "symmetry": "Eg", "relative_intensity": null, "raman_active": true, "kinetic_energy": "O 88%", "motion": "bends BO₃ groups"}, {"frequency_cm-1": 630, "symmetry": "Eu (⊥ c)", "relative_intensity": 2, "raman_active": false, "kinetic_energy": "O 89%", "motion": "bends BO₃ groups"}, {"frequency_cm-1": 639, "symmetry": "Ag", "relative_intensity": null, "raman_active": true, "kinetic_energy": "O 83%, B 17%", "motion": "bends BO₃ groups"}, {"frequency_cm-1": 737, "symmetry": "Eu (⊥ c)", "relative_intensity": 17, "raman_active": false, "kinetic_energy": "B 80%, O 20%", "motion": "bends BO₃ groups"}, {"frequency_cm-1": 744, "symmetry": "Au (∥ c)", "relative_intensity": 0, "raman_active": false, "kinetic_energy": "B 78%, O 22%", "motion": "bends BO₃ groups"}, {"frequency_cm-1": 755, "symmetry": "Eg", "relative_intensity": null, "raman_active": true, "kinetic_energy": "B 77%, O 22%", "motion": "bends BO₃ groups"}, {"frequency_cm-1": 760, "symmetry": "Ag", "relative_intensity": null, "raman_active": true, "kinetic_energy": "B 75%, O 25%", "motion": "bends BO₃ groups"}, {"frequency_cm-1": 928, "symmetry": "Au (∥ c)", "relative_intensity": 8, "raman_active": false, "kinetic_energy": "O 97%", "motion": "stretches B–O symmetrically"}, {"frequency_cm-1": 937, "symmetry": "Eu (⊥ c)", "relative_intensity": 3, "raman_active": false, "kinetic_energy": "O 98%", "motion": "stretches B–O symmetrically"}, {"frequency_cm-1": 942, "symmetry": "Eg", "relative_intensity": null, "raman_active": true, "kinetic_energy": "O 98%", "motion": "stretches B–O symmetrically"}, {"frequency_cm-1": 965, "symmetry": "Ag", "relative_intensity": null, "raman_active": true, "kinetic_energy": "O 100%", "motion": "stretches B–O symmetrically"}, {"frequency_cm-1": 1162, "symmetry": "Au (∥ c)", "relative_intensity": 100, "raman_active": false, "kinetic_energy": "B 75%, O 25%", "motion": "stretches B–O antisymmetrically"}, {"frequency_cm-1": 1169, "symmetry": "Eg", "relative_intensity": null, "raman_active": true, "kinetic_energy": "B 72%, O 28%", "motion": "stretches B–O antisymmetrically"}, {"frequency_cm-1": 1202, "symmetry": "Eu (⊥ c)", "relative_intensity": 26, "raman_active": false, "kinetic_energy": "B 72%, O 28%", "motion": "stretches B–O antisymmetrically"}, {"frequency_cm-1": 1278, "symmetry": "Ag", "relative_intensity": null, "raman_active": true, "kinetic_energy": "B 67%, O 32%", "motion": "stretches B–O antisymmetrically"}, {"frequency_cm-1": 1320, "symmetry": "Eu (⊥ c)", "relative_intensity": 93, "raman_active": false, "kinetic_energy": "B 74%, O 26%", "motion": "stretches B–O antisymmetrically"}, {"frequency_cm-1": 1333, "symmetry": "Ag", "relative_intensity": null, "raman_active": true, "kinetic_energy": "B 74%, O 26%", "motion": "stretches B–O antisymmetrically"}, {"frequency_cm-1": 1336, "symmetry": "Eg", "relative_intensity": null, "raman_active": true, "kinetic_energy": "B 73%, O 27%", "motion": "stretches B–O antisymmetrically"}, {"frequency_cm-1": 1350, "symmetry": "Au (∥ c)", "relative_intensity": 0, "raman_active": false, "kinetic_energy": "B 73%, O 27%", "motion": "stretches B–O antisymmetrically"}]}, "structure": {"cell": {"a": 12.291, "c": 9.325}, "sites": [["Sr", "18f", 0.0362, 0.4666, 0.3128], ["Ca", "3a", 0, 0, 0], ["Hf", "3b", 0, 0, 0.5], ["B", "18f", 0.0597, 0.1961, 0.2376], ["O", "18f", 0.0068, 0.2641, 0.1906], ["O", "18f", 0.0345, 0.8669, 0.1538], ["O", "18f", 0.0437, 0.1587, 0.3825]], "relaxed_in": "r²SCAN", "starting_structure": "a calculated one from the Materials Cloud three-dimensional crystals database, as copied in the data set Massive Atomic Diversity"}, "ground_state": {"method": "r²SCAN", "program": "dft", "energy_above_hull_meV_per_atom": 0, "magnetic_order": "none"}, "notes_on_the_results": {"notes": ["The second strongest line, at 1320 cm⁻¹, is 93% as strong as the strongest, so a small error could make them change places.", "The Born charges, as means over directions and each element's atoms, are 2.49 for Sr, 2.40 for Ca, 4.97 for Hf, 2.10 for B and −1.94 for O. A line's dipole needn't follow from the mean Born charges, since their principal values run from 0.67 to 3.02 for B and from −3.41 to −1.31 for O."]}, "run_times": {"this_property": ["r²SCAN DFPT Γ-point phonons, permittivity and Born charges with their ground state (32 atoms, 3×3×3 k-mesh, further k-points of its own for the field's response): 65 s on 16 vCPUs (AMD EPYC)."]}}